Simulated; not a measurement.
{"fragment": "Cl", "formula": "Cl", "covered_by": "acac*, 4 in the cell, or 2.6 a nm²", "abbreviations": {"acac": "acetylacetonate, C5H7O2"}, "face": "CoSi(100)", "about": "Part of a network of reactions for the thermal atomic layer deposition of CoSi on itself. The slab was cut from the crystal at rev-vdW-DF2's lattice (a = 4.419 Å), and is 7.5 Å thick, with its lowest 50% of atoms held and Co and Si outermost. In rev-vdW-DF2 it had the lowest surface energy, by only 1 to 3%, of 29 endings of 6 low-index faces that aren't polar, each in its smallest cell, at chemical potentials midway between those of the film's equilibria with its two neighbouring solids. In rev-vdW-DF2's tests of this slab with Cl, CO and an adatom, a finer k-mesh than the energies' moved an energy of adsorption by up to 0.008 eV (0.5%), a wider cell (where the site was the same) by 0.005 eV (0.3%), and more held layers by 0.01 eV (0.7%), where the percentages are of those energies' mean size. The clean slab has no moment in rev-vdW-DF2, but r²SCAN+rVV10 has a magnetic state that is 20 meV an atom lower, which isn't used.", "method": "Plane-wave PAW DFT in our DFT code. rev-vdW-DF2 made the structures and vibrations, from starts that learned potentials proposed, and r²SCAN+rVV10, optB88-vdW and RPBE are single points on those structures. optB88-vdW is close kin to rev-vdW-DF2, so their agreement shows little. RPBE has no dispersion, so it binds large fragments too weakly, to the slab and to each other. A star marks what is adsorbed. Energies are electronic, with no zero-point energy unless they say so. PET-MAD ran with D3 dispersion. The slab is Co64Si64, with its lowest 64 atoms held, in a cell of 1.56 nm² by 25 Å, with a dipole correction. Its k-mesh is 2×2 shifted for structures and 2×2 shifted for energies, which are extrapolated from a Gaussian smearing of 0.2 eV. Each energy had a search for lower electronic states. rev-vdW-DF2's also tested for a magnet, and the other methods have spin only where it found one. In a bond or a structure the slab's atoms are marked (s) and the layer's (l), and z is from the slab's highest atom under the layer alone. Atoms count as bonded within 1.22 times the sum of their covalent radii plus 0.1 Å, and hollows of different stacking aren't told apart. Wavenumbers are with the slab held still, so by the reduced mass the stretch of a bond to one of its atoms is too low, by up to about half where that atom is much the lighter. The layer is held still too, so the stretch of a heavy atom's bond to one of its light atoms can be several times too low. The layer's copies are spectators, and whatever the equation names is added to them. Every structure has that same count, which stay whole on the slab but are arranged anew, and its energy is taken against the layer alone, as its own search arranged it, which needn't be the lowest way. What is added can squeeze the spectators into the rest of a small cell, which can cost more than on a wide face at this coverage. Only a metal atom that is added, bare or in a complex, may bond to spectators, and not if one of its ligands is their like. Any other bond to one counts as another species, and so as another step. Whether such a layer would form, or last at a process's temperature, isn't tested here.", "the_layer_alone_in_rev-vdW-DF2": {"copies_by_their_bonds": {"C to 1 Co (×3); O to 1 Si (×2)": 1, "C to 1 Co (×2); O to 1 Si (×2)": 1, "C to 1 Co; C to 1 Co and 1 Si; O to 1 Si (×2)": 1, "O to 1 Co; O to 1 Si": 1}}, "known_errors": ["Against 9 binding energies of H, O and small molecules on Ru, Rh and Ir, derived from measurements, the mean absolute error was 0.33 eV (29% of the mean size) in rev-vdW-DF2, 0.49 (43%) in r²SCAN+rVV10, 0.33 (29%) in optB88-vdW and 0.29 (25%) in RPBE. In rev-vdW-DF2, all of them were too strong. RPBE's error is mostly that of NH₃ and two alkanes, which it binds too weakly or not at all. In rev-vdW-DF2, 7 differences between them of over 0.2 eV (0.61 on average) were 25% off, and 100% had the right sign. So rev-vdW-DF2 missed our pass mark (0.2 eV and 25%, with differences under 50% off and 85% right in sign). Trends between faces are barely tested. No measured case had a halogen, a precursor or a large ligand, or was on Mo or a compound.", "That check is of clean faces. Among spectators only two values were checked, water's binding among O on Ru and CO's barrier to burning among O on Rh (with 0.44 of a layer, against the measured 0.5), and the mean absolute error was 0.18 eV (20% of the mean size) in rev-vdW-DF2, 0.33 (37%) in r²SCAN+rVV10, 0.18 (21%) in optB88-vdW and 0.27 (30%) in RPBE. These are too few for a pass.", "A lower arrangement may exist. A fragment that is no step's reactant has seldom had such a start.", "Of 161 random states and tops on covered faces, a search twice as long from another seed found one lower by over 0.1 eV for 29 (18%), by 1.12 eV at most, and only a higher one for 25. It found one for 1 of the 2 that had none.", "In 14 random cases with no spin in the narrower cells, VASP's r²SCAN+rVV10 gave the saddles' heights over their two ends within 0.008 eV of this program's on average (1.0% of their mean size), and 0.04 eV at worst."], "search": "The learned potential PET-MAD relaxed 72 starts, and then 32 changes to the lowest. Some were set aside, as a spectator broke up (2 starts); it bonded to a spectator (1 start). Another learned potential relaxed the lowest again. DFT relaxed 3 of the proposed structures.", "reaction": "Cl(g) → Cl*", "its_energy_eV": {"covered": {"rev-vdW-DF2": -3.32, "r²SCAN+rVV10": -3.39, "optB88-vdW": -3.31, "RPBE": -2.66, "range": "0.73 eV, 23% of their mean size (0.08 eV without RPBE)", "signs": "agree"}, "clean": {"rev-vdW-DF2": -3.45, "r²SCAN+rVV10": -3.55, "optB88-vdW": -3.41, "RPBE": -3.01}}, "rise_from_the_clean_face_eV": {"rev-vdW-DF2": 0.13, "r²SCAN+rVV10": 0.16, "optB88-vdW": 0.1, "RPBE": 0.35, "range": "0.25 eV, 135% of their mean size (0.06 eV without RPBE)", "signs": "agree"}, "in_rev-vdW-DF2": {"bonded": "Cl to 1 Co and 1 Si", "bonded_on_the_clean_face": "Cl to 1 Co and 1 Si", "bonds_to_the_slab_Å": {"Cl1–Si(s)": [2.29], "Cl1–Co(s)": [2.42]}, "bader_charge_e": -0.64, "work_function_eV": {"the_layer_alone": 3.63, "with_it": 3.69}, "wavenumbers_cm-1": "121 137 221", "to_the_nearest_spectators_Å": ["Cl1–H(l) 2.71", "Cl1–C(l) 3.27", "Cl1–C(l) 3.29"], "structure_Å": "Cl1 0.00 0.00 1.83; Si(s) 0.86 -0.86 -0.10; Co(s) -0.17 1.24 -0.24; H(l) 1.86 -1.53 3.07; C(l) -2.69 -1.56 2.84; C(l) 1.20 3.01 2.37"}, "notes": ["Some of the clean face's values are from a cell of another width."], "run_times": ["a search for a fragment's layers with the learned potential PET-MAD (268 atoms): 9,609 s on 16 vCPUs (AMD EPYC).", "anneals by molecular dynamics, and relaxations with a learned potential, and not DFT (184 atoms): 136 s on one shared H100.", "relaxations with a learned potential, and not DFT, 2 runs (184 to 185 atoms): 2 to 4 s each on one shared H100.", "rev-vdW-DF2 relaxation of a slab in our DFT code, 8 runs (184 to 185 atoms): 237 to 984 s each on 16 vCPUs (AMD EPYC, Intel Xeon).", "rev-vdW-DF2 single point on a slab in our DFT code, with a search for lower electronic states, 4 runs (184 to 185 atoms): 63 to 2,833 s each on 16 vCPUs (AMD EPYC).", "a search for a fragment's poses with the learned potential PET-MAD (129 atoms): 189 s on 16 vCPUs (Intel Xeon).", "a search for a fragment's poses among spectators with the learned potential PET-MAD (185 atoms): 1,142 s on 16 vCPUs (Intel Xeon).", "r²SCAN+rVV10 single point on a slab in our DFT code, with a search for lower electronic states, 2 runs (184 to 185 atoms): 225 to 344 s each on 16 vCPUs (AMD EPYC).", "optB88-vdW single point on a slab in our DFT code, with a search for lower electronic states, 2 runs (184 to 185 atoms): 68 to 78 s each on 16 vCPUs (AMD EPYC).", "RPBE single point on a slab in our DFT code, with a search for lower electronic states, 2 runs (184 to 185 atoms): 67 to 103 s each on 16 vCPUs (Intel Xeon).", "rev-vdW-DF2 force constants of an adsorbate by finite differences in our DFT code (185 atoms): 210 s on 16 vCPUs (AMD EPYC)."]}